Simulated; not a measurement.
{"formula": "Hg2GeSiP4", "space_group": "I-4", "property": "piezoelectric response", "method": {"name": "r²SCAN, from the Berry phases and stresses of strained cells, the Born charges and the vibrations at Γ, at 0 K", "program": "dft", "known_error": "In our tests of r²SCAN on three crystals like wurtzite, d₃₃ was 2 to 20% from the measured one, and a soft crystal's coefficients, or those whose electrons' and atoms' parts largely cancel, can be much further off."}, "notes": ["The coefficients are the independent ones of one domain, in Voigt's notation, with x along a and y in the plane of a and b. e is for a held strain, and d for a free crystal.", "The values leave out spin–orbit coupling."], "caution": "Some of these results are doubtful; see the notes after them.", "structure": {"cell": {"a": 5.691, "c": 10.748}, "sites": [["Hg", "2a", 0, 0, 0], ["Hg", "2c", 0, 0.5, 0.25], ["Ge", "2b", 0, 0, 0.5], ["Si", "2d", 0, 0.5, 0.75], ["P", "8g", 0.2124, 0.2562, 0.628]], "relaxed_in": "r²SCAN", "starting_structure": "a calculated one from the Open Quantum Materials Database"}, "values": {"largest_longitudinal_e_C_per_m2": 0.09, "largest_longitudinal_d_pC_per_N": 0.8, "largest_shear_d_pC_per_N": 4.7, "size_of_hydrostatic_d_pC_per_N": 0.0, "largest_longitudinal_g_mV_m_per_N": 5.1, "largest_thickness_coupling_k2_percent": 0.0, "largest_shear_thickness_coupling_k2_percent": 0.7, "largest_clamped_film_e31f_C_per_m2": 0.31, "largest_harvesting_figure_GPa": 0.6, "e_C_per_m2": {"e14": 0.25, "e15": 0.01, "e31": -0.02, "e36": -0.27}, "d_pC_per_N": {"d14": 4.4, "d15": 0.2, "d31": -0.3, "d36": -4.7}, "elastic_constants_GPa": {"C11": 120, "C12": 58.0, "C13": 62.6, "C33": 112, "C44": 56.7, "C66": 57.2, "C16": 0.7}}, "ground_state": {"method": "r²SCAN", "program": "dft", "energy_above_hull_meV_per_atom": 4, "magnetic_order": "none"}, "notes_on_the_results": {"notes": ["The longitudinal e is largest in size along (x, y, z) = (0.58, 0.58, 0.58), at +0.09 C/m². Of that, −0.95 comes from the electrons with the atoms held, and +1.04 from the atoms' shifts.", "A plate's most nearly longitudinal thickness vibration has a coupling k² of under 0.1%, however the plate is cut. A shear thickness vibration's k² is up to 0.7%, with the normal along (x, y, z) = (0.71, 0.71, 0.00). Its motion is along (x, y, z) = (0.00, 0.00, 1.00), with an e of 0.25 C/m² in size and a stiffness at zero field of 56.7 GPa. The static permittivity along that normal is 17.5.", "In a film that its substrate holds in the plane, the transverse coefficient e₃₁,f, which is the charge on its faces for a stretch in the plane, is up to 0.31 C/m² in size, with the film's normal along (x, y, z) = (0.37, 0.37, 0.85). With that normal, e₃₁,f is −0.31 C/m² for a stretch along (x, y, z) = (0.63, 0.57, −0.52), against +0.18 for one across that. Of the −0.31, −0.17 comes from the electrons with the atoms held, and −0.14 from the atoms' shifts, to which the vibration at 108 cm⁻¹ (36% Ge, 32% Hg and 24% P, by kinetic energy) gives −0.17. The harvesting figure e₃₁,f²/ε is up to 0.6 GPa, with the normal along (x, y, z) = (0.37, 0.37, 0.85), where the film's relative permittivity is 17.3.", "In size, the largest longitudinal d is 0.8 pC/N, along (x, y, z) = (0.55, 0.60, 0.58). The largest voltage coefficient g of a plate with electrodes on its faces, which is d over the free crystal's permittivity, both along its normal, is 5.1 mV m/N, along (x, y, z) = (0.55, 0.60, 0.58). The largest shear coefficient of any cut is 4.7 pC/N in size, with the field along c, and the shear in the plane normal to the field. The crystal isn't polar, so an equal pressure on all sides gives no polarisation.", "The electrons' and the atoms' parts largely cancel, so e and the figures that follow from it are rough.", "The remaining notes are on the crystal's structure and ground state.", "Without spin–orbit coupling, a narrow gap in r²SCAN of a compound of Sb, Te, Hg or Tl can be too wide as well as too narrow."]}, "run_times": {"this_property": ["r²SCAN DFPT Γ-point phonons, permittivity and Born charges with their ground state (8 atoms, 128 k-points, 432-point k-mesh for the density and further k-points of its own for the field's response): 82 s on 16 vCPUs (AMD EPYC).", "r²SCAN single point with Berry-phase polarisation (8 atoms, 8×8×8 k-mesh): 40 s on 4 vCPUs (AMD EPYC).", "r²SCAN single point with Berry-phase polarisation, 4 runs (8 atoms, 8×8×8 k-mesh): 18 to 47 s each on 16 vCPUs (AMD EPYC), summing to 2.2 min.", "Together these used 60 vCPU-minutes."]}}